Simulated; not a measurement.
{"material": "amorphous Zr₆₆.₇Ni₃₃.₃", "nominal_atomic_percent": {"Ni": 33.3, "Zr": 66.7}, "how_its_cells_were_made": "The learned potential PET-MAD-S 1.6 cooled 6 melts of about 99 atoms (starting temperature 1700 to 2000 K) at 14 to 16 K/ps, with its pressure corrected to DFT's, to 45% of their starting temperature, and then to 300 K in a few ps. VASP, in r²SCAN at one k-point, without spin, then relaxed each glass's atoms and volume at 0 K. So fast a quench leaves more disorder than a real glass has, and the composition may really crystallise or unmix.", "cell": "Number 4 of 6. One cell's values scatter about the glass's.", "atoms_in_the_cell": {"Ni": 33, "Zr": 66}, "structure": {"method": "A learned potential's quench, relaxed in r²SCAN by VASP.", "cubic_cell_side_angstrom": 12.298, "positions_angstrom": {"Ni": [[2.62, 7.17, 2.0], [8.28, 3.12, 3.46], [3.18, 5.73, 5.83], [1.09, 10.93, 7.08], [2.44, 2.96, 3.64], [4.81, 11.94, 10.58], [5.74, 2.54, 6.59], [6.92, 8.88, 8.51], [11.61, 3.6, 9.13], [8.25, 3.53, 6.27], [0.49, 8.53, 2.0], [5.83, 9.63, 1.51], [11.37, 3.78, 0.48], [9.2, 7.14, 2.75], [6.96, 7.21, 4.92], [2.33, 6.31, 9.57], [11.44, 6.55, 5.79], [5.25, 0.17, 5.82], [2.73, 0.26, 6.5], [7.4, 7.52, 10.46], [9.23, 7.64, 8.77], [9.13, 10.37, 5.44], [5.22, 10.73, 3.69], [2.57, 11.42, 9.03], [11.61, 6.29, 3.22], [11.01, 3.75, 2.95], [12.29, 3.09, 6.9], [5.26, 4.38, 1.17], [1.69, 3.02, 12.16], [12.1, 9.27, 11.85], [2.28, 12.16, 1.6], [10.12, 9.37, 1.47], [7.1, 0.44, 11.64]], "Zr": [[5.77, 2.68, 3.99], [2.81, 9.78, 2.29], [6.03, 4.97, 5.8], [0.8, 0.99, 8.29], [7.19, 0.15, 9.1], [9.09, 10.24, 8.3], [0.34, 5.0, 10.85], [8.84, 2.6, 11.06], [5.11, 2.24, 10.98], [0.62, 1.84, 2.14], [2.34, 0.45, 11.35], [9.82, 1.58, 1.59], [0.02, 10.6, 9.64], [0.73, 1.34, 5.24], [4.89, 8.16, 3.84], [4.36, 1.15, 8.24], [9.93, 1.75, 8.37], [11.65, 7.47, 9.39], [9.16, 4.61, 1.27], [4.67, 7.57, 6.85], [4.38, 4.85, 8.57], [10.18, 11.76, 3.53], [1.63, 7.54, 11.86], [9.62, 9.13, 11.05], [3.36, 10.15, 5.69], [9.4, 5.36, 4.5], [4.7, 7.56, 10.04], [7.83, 0.85, 6.23], [9.56, 5.59, 10.6], [3.48, 0.42, 3.89], [10.22, 2.38, 5.08], [6.6, 10.19, 6.02], [6.6, 5.1, 11.36], [1.17, 5.52, 7.49], [11.86, 1.88, 11.22], [6.76, 5.67, 2.8], [4.98, 11.96, 1.0], [10.12, 4.99, 7.52], [0.47, 4.48, 4.71], [3.64, 2.5, 1.42], [11.07, 7.04, 0.68], [10.85, 11.82, 6.57], [1.62, 7.53, 4.48], [8.86, 7.92, 6.19], [9.86, 12.01, 10.85], [7.8, 9.28, 3.26], [8.3, 11.21, 0.99], [6.47, 9.98, 11.13], [7.19, 6.22, 8.24], [3.79, 5.21, 3.35], [3.14, 3.13, 6.14], [6.86, 2.36, 1.15], [7.18, 0.1, 3.44], [0.79, 10.84, 4.3], [2.31, 3.08, 9.56], [12.09, 11.16, 1.15], [7.95, 7.65, 0.57], [3.45, 5.08, 11.75], [10.99, 8.76, 3.79], [3.21, 9.89, 11.4], [4.76, 10.28, 8.48], [11.8, 8.92, 6.74], [2.11, 8.61, 8.32], [7.15, 3.21, 8.6], [1.05, 5.09, 1.68], [4.84, 7.43, 0.78]]}}, "density": {"method": "The volume that VASP's r²SCAN gave after the learned potential's quench.", "known_error": "Against 31 measured amorphous metals it was 3% high on average, and its root-mean-square error in a change was 9%.", "g_per_cm3": 7.1}, "resistivity": {"method": "Calculated by the Kubo–Greenwood formula, in r²SCAN without spin, by our plane-wave PAW DFT code, at 500 eV on a shifted 3×3×3 mesh. The formula's delta function is broadened to a half-width of 0.1 eV at 1/e of its height. The conductivity is averaged over the axes. The structure is VASP's relaxed one, with no thermal motion, so the temperature enters only by the Fermi function. Spin–orbit coupling, localisation beyond the cell, and a real sample's impurities, voids and surfaces are left out.", "known_error": "It narrowly missed our bar on 93 measured amorphous metals with under 40% of Mn, Fe and Co. It was about 10% low on average, and the root-mean-square error of the logarithm was 26% (32% among films), against 53% for one constant. By a split made afterwards, the 71 that are based on transition metals give 21% against 28%, with 83% of clearly different pairs in the right order, where our bar is 85%. All ten that measure over 300 µΩ cm came out at 0.4 to 0.7 of that. Only one of the 93 held nitrogen, and none was a boride or phosphide of an early transition metal.", "at_300_k_microohm_cm": 167.0, "at_other_broadenings_microohm_cm": {"0.05 eV": 166.0, "0.2 eV": 165.0, "0.4 eV": 156.0}, "notes_on_the_results": {"cautions": ["Among the checked alloys that were calculated at 100 to 200 µΩ cm, one constant did as well as this method (22%), so a small difference from another such alloy may not be real."]}}, "density_of_states": {"method": "Our sums over the same levels, in r²SCAN without spin, by our plane-wave PAW DFT code, each broadened by exp(−x²/s²) with s = 0.15 eV, and counting both spins.", "known_error": "It wasn't checked against measurements. A measured Sommerfeld coefficient is larger than the bare one, by the electrons' coupling to vibrations and spins.", "at_the_fermi_level_per_ev_and_atom": 0.96}, "run_times": ["r²SCAN ground state and Kubo–Greenwood sums in our DFT code (99 atoms): 348 s on 16 vCPUs (AMD EPYC)."]}